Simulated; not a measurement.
{"formula": "VO(PO4)", "space_group": "P4_2/mbc", "property": "band gap under pressure", "method": {"name": "r²SCAN, from cells of slightly less and more volume with the shape and atoms relaxed, at 0 K", "program": "dft", "known_error": "In our tests of r²SCAN on nine mostly stiff crystals without moments, the gap's dE/d ln V was on average 1.0 eV from the measured one and its dE/dP 7 meV per GPa, though a soft crystal's error per GPa can be many times that."}, "notes": ["The remaining notes are on the crystal's structure and ground state.", "In our tests on thirteen oxides of pentavalent V, the gap in r²SCAN was from 13% narrower than the measured one to 30% wider, and more often wider."], "caution": "Some of these results are doubtful; see the notes after them.", "values": {"gap_slope_with_pressure_meV_per_GPa": 63.2, "gap_slope_with_log_volume_eV": -1.83, "least_direct_gap_slope_with_log_volume_eV": -1.83, "hydrostatic_bulk_modulus_GPa": 28.9}, "structure": {"cell": {"a": 9.094, "c": 8.648}, "sites": [["V", "8h", 0.092, 0.2492, 0], ["P", "4b", 0, 0, 0.25], ["P", "4d", 0, 0.5, 0.25], ["O", "8h", 0.2528, 0.3092, 0], ["O", "16i", 0.0042, 0.6378, 0.149], ["O", "16i", 0.0968, 0.0992, 0.1495]], "relaxed_in": "r²SCAN", "starting_structure": "a calculated one from the Materials Project"}, "ground_state": {"method": "r²SCAN", "program": "dft", "energy_above_hull_meV_per_atom": 11, "band_gap_eV": 2.12, "magnetic_order": "none"}, "notes_on_the_results": {"notes": ["With 2% less and more volume (steps of 0.02 in ln V), and the shape and atoms relaxed, the pressure changes by +0.63 and −0.53 GPa, which is a bulk modulus of 28.9 GPa. Each 1% of volume changes a by 0.49% and c by 0.02%.", "The r²SCAN gap changes by +36 meV when squeezed and by −37 meV when stretched, so dE/d ln V is −1.83 eV and dE/dP is 63.2 meV per GPa.", "The gap stays direct, so the least direct gap has nearly the same slope.", "Its elastic constants didn't settle whether the structure is mechanically stable, and these results are for it with its symmetry kept.", "The remaining notes are on the crystal's structure and ground state.", "The crystal lies 11 meV per atom above another structure of this formula, a measured one (COD 1526138) in space group Pnma."]}, "run_times": {"this_property": ["r²SCAN relaxation in a fixed cell, 5 runs (56 atoms, 54 k-points): from 25 s (3 steps) to 67 s (5 steps) on 16 vCPUs, summing to 3.1 min.", "r²SCAN single point with band energies, 3 runs (56 atoms, 3×3×3 k-mesh, bands at 25 k-points): 24 to 33 s each on 16 vCPUs (Intel Xeon), summing to 81 s.", "Together these used 71 vCPU-minutes."]}}